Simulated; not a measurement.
{"formula": "Nb2SbO6", "space_group": "C2/c", "property": "magnetic ground state among collinear orders", "method": {"name": "r²SCAN", "program": "dft", "known_error": "On oxides and halides that come out as metals without a U in our tests, it told rightly whether a magnet has a net moment or is an antiferromagnet in 25 of 44, and gave moments to 32 of 38 that have no magnetic order. Its competing phases and elements may have used any of our builds. Put on one zero, their energies agreed within 0.13 meV per atom in nine of ten, but about one magnetic run in fifty ended in another state."}, "notes": ["The moments are spins alone, and a site's is that within a sphere whose radius is about 0.4 of its atom's shortest bond.", "The values with spin–orbit coupling rest on a further run, with no atom moved and the spins started along c. All the others leave it out.", "The polarisation is averaged over about 0.1 eV.", "Without a U, r²SCAN can turn an insulating oxide or halide with moments into a metal.", "r²SCAN can give a metal moments that are too large, or that the real one lacks, and can choose the wrong order."], "caution": "Some of these results are doubtful; see the notes after them.", "structure": {"cell": {"a": 16.936, "b": 4.969, "c": 5.531, "beta": 90.8}, "sites": [["Nb", "8f", 0.1731, 0.2443, 0.175], ["Sb", "4e", 0, 0.6957, 0.25], ["O", "8f", 0.067, 0.4199, 0.0819], ["O", "8f", 0.139, 0.0487, 0.437], ["O", "8f", 0.2194, 0.4325, 0.8479]], "relaxed_in": "r²SCAN", "starting_structure": "a calculated one from the Materials Project"}, "values": {"magnetic_order": "ferromagnetic", "kind_of_order_is_decided_in_this_method": false, "net_moment_μB_per_formula_unit": 1.0, "magnetisation_T": 0.1, "site_moments_μB": {"Nb": 0.22}, "spin_polarisation_at_fermi_level_percent": 100, "whole_band_gap_of_the_insulating_spin_eV": 3.27, "with_spin_orbit": {"sizes_of_spin_moments_μB": {"Nb": 0.22}, "net_spin_moment_μB_per_formula_unit": 1.0}, "without_it_on_the_same_k_points": {"sizes_of_spin_moments_μB": {"Nb": 0.22}, "net_spin_moment_μB_per_formula_unit": 1.0}, "list_of_orders": [{"order": "parallel spins", "energy_meV_per_magnetic_atom": 0}, {"order": "spins opposed in none of the Nb–Nb pairs at 3.27 Å, none at 3.68 Å, none at 5.53 Å and all at 5.93 Å", "energy_meV_per_magnetic_atom": 1.9}, {"order": "spins opposed in none of the Nb–Nb pairs at 3.68 Å, all at 5.53 Å and none at 5.93 Å (0.2 μB on only half of the Nb)", "energy_meV_per_magnetic_atom": 27}, {"order": "spins opposed in half of the Nb–Nb pairs at 3.27 Å, 1/4 at 3.68 Å, none at 5.53 Å and all at 5.93 Å", "energy_meV_per_magnetic_atom": 33}]}, "ground_state": {"method": "r²SCAN", "program": "dft", "energy_above_hull_meV_per_atom": 71}, "notes_on_the_results": {"notes": ["By their coarse meshes of k-points, the list's energies can be several meV off.", "The magnetic order is undecided, since the lowest states are too close to rank with confidence. One of them has opposed spins and no net moment, and the values are for another. The pairs that O bridges at over 140° are Nb–O–Nb at 3.68 Å (143°).", "This is the lowest state found from 12 collinear starts. The list's distances and energies, per Nb, are from rougher runs with fewer k-points, on the structure relaxed from parallel spins. With the full k-points, and relaxed only where that promised a gain, the best other state lies 1.3 meV per Nb higher. The list leaves out the state without moments, which lies at +50.", "It is a half-metal, with its gap in the minority spin."]}}